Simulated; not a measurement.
{"formula": "KNa2Mg2H7", "space_group": "I4/mmm", "property": "electric field gradients and quadrupole couplings", "method": {"name": "r²SCAN+rVV10", "program": "dft", "known_error": "In our tests on 74 crystals, 83 quadrupole couplings of various elements lay typically 10% from the measured ones, and within 25% four times in five, though small ones can be far off."}, "notes": ["The gradients are for atoms at rest. Vzz is the tensor's principal value of largest size. A coupling is the size of eQVzz/h, for the isotope's tabulated quadrupole moment Q (Stone, IAEA, INDC(NDS)-0833, 2021). A site's number counts its element's sites in the structure's order.", "Our tests had no ²H.", "The remaining notes are on the crystal's structure and ground state.", "The gap in r²SCAN+rVV10 is typically 20 to 30% too narrow, by our tests."], "structure": {"cell": {"a": 3.87, "c": 19.88}, "sites": [["K", "2a", 0, 0, 0], ["Na", "4e", 0, 0, 0.1885], ["Mg", "4e", 0, 0, 0.3973], ["H", "2b", 0, 0, 0.5], ["H", "4e", 0, 0, 0.2998], ["H", "8g", 0, 0.5, 0.1018]], "relaxed_in": "r²SCAN+rVV10", "starting_structure": "a calculated one, made by putting other elements into a structure from the Materials Project or the Crystallography Open Database and relaxing it with the learned potential PET-OMat"}, "values": {"sites": {"K": {"Vzz_1e21_V_per_m2": 0.23, "asymmetry": 0.0, "isotope": "39K", "quadrupole_coupling_size_MHz": 0.341, "highest_NQR_line_MHz": 0.17}, "Na": {"Vzz_1e21_V_per_m2": -0.78, "asymmetry": 0.0, "Vzz_axis": "along c (towards a neighbouring H)", "isotope": "23Na", "quadrupole_coupling_size_MHz": 1.95, "highest_NQR_line_MHz": 0.976}, "Mg": {"Vzz_1e21_V_per_m2": 0.021, "asymmetry": 0.0, "isotope": "25Mg", "quadrupole_coupling_size_MHz": 0.1, "highest_NQR_line_MHz": 0.03}, "H1": {"Vzz_1e21_V_per_m2": 0.42, "asymmetry": 0.0, "isotope": "2H", "quadrupole_coupling_size_MHz": 0.029, "highest_NQR_line_MHz": 0.022}, "H2": {"Vzz_1e21_V_per_m2": 0.44, "asymmetry": 0.0, "isotope": "2H", "quadrupole_coupling_size_MHz": 0.03, "highest_NQR_line_MHz": 0.023}, "H3": {"Vzz_1e21_V_per_m2": 0.64, "asymmetry": 0.03, "isotope": "2H", "quadrupole_coupling_size_MHz": 0.044, "highest_NQR_line_MHz": 0.034}}}, "ground_state": {"method": "r²SCAN+rVV10", "program": "dft", "energy_above_hull_meV_per_atom": 14, "magnetic_order": "none"}, "run_times": {"this_property": ["r²SCAN+rVV10 single point with electric field gradients (12 atoms, 256 k-points): 9 s on 4 vCPUs (Intel Xeon)."]}}